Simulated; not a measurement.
{"property": "core-level binding energies and their shifts (XPS)", "surface": "fluorinated wurtzite ZnO(10-10), with 11.9 F per nm²", "species": "ClF3 (chlorine trifluoride), after a reaction on the surface. It is split into ClF2 (bonded to the surface's O and Zn) and F (bonded to the surface's Zn). Within the adsorbate 1 Cl–F bond opened. Within the slab 2 Zn–O and 1 Zn–F bonds opened and 2 Zn–F and 1 Zn–O bonds formed.", "structure_from": "r²SCAN+rVV10 in our DFT code relaxed it, after a search with a learned potential. That search was for the whole adsorbate and met this product on the way, so other products may lie lower, and the barrier to it wasn't calculated. In that functional it lies at -1.68 eV from the clean slab and the free adsorbate.", "series": ["Core levels of the products of the adsorption of fluorinating gases on fluorinated wurtzite ZnO(10-10), with 11.9 F per nm², changing the gas", "Core levels of the products of the adsorption of the compounds MF3 on fluorinated wurtzite ZnO(10-10), with 11.9 F per nm², changing the central atom M", "Core levels of the products of the adsorption of ClF3 on fluorinated crystalline oxides, changing the oxide", "Core levels of the products of the adsorption of ClF3 on wurtzite ZnO(10-10), changing how the surface is ended"], "slab": "The slab was cut from the bulk crystal, with 4 bilayers, of which the lowest 2 are held. Some of the top layer's O were each exchanged for two F, at places that were sought with the learned potential PET-MAD and ranked in r²SCAN+rVV10. That layer is an oxyfluoride, with about a quarter of the F below the surface. Its back has the same ending, which is held too. Here its cell has 35 F, 64 Zn, 48 O and Cl in all, on 1.34 nm², which makes 0.75 of the added species per nm². The clean face is metastable, as a rearranged form of a slab of 144 atoms lies about 1.6 eV lower in r²SCAN+rVV10.", "definition": "A binding energy is the energy that takes one electron out of that atom's core shell, with the other electrons relaxed and the nuclei held, as in the main line of an X-ray photoelectron spectrum (XPS). It counts from the clean face's vacuum level, with the substrate's own lines held where they are on the clean face, as spectra are aligned in practice. A measured spectrum counts from the sample's Fermi level, and so lies several eV lower, so it's the distances between the lines here, the substrate's included, that compare with one. A shift is this line less the other, so that a positive one is a higher binding energy. Its initial-state part is the change in the depth of the shell's Kohn–Sham level without a hole, and its final-state part is the rest, which is negative where the hole is better screened. Satellites, multiplets and vibrations are left out.", "method": "Plane-wave PAW DFT in VASP 6.6.1, in r²SCAN, HSE06 and PBEsol, all on that one structure, with a cutoff of 450 eV, real-space projectors, Gaussian smearing of 0.05 eV, the Γ point, and the Coulomb kernel cut off across the vacuum. The PAW files are F, Zn, O and Cl_GW. Each energy is the difference of two self-consistent total energies, with and without the hole (ΔSCF). The hole is spherical and has no spin, and the rest of the core is frozen. The runs have no spin. The electron leaves the slab. Our own classical correction turns the thin slab, with a hole in every cell, into a thick solid with one hole. It treats the hole as a charge in a layered dielectric (after Komsa and Pasquarello, Phys. Rev. Lett. 110, 095505, 2013), whose permittivity is the slab's own answer to a field in r²SCAN. With a hole the bands' fillings are held, with few or no empty bands, so VASP's warnings of too few bands and of their order are expected. The energy is minimised until a step gains under 3 meV, or for at most 16 steps (twice, if those still gain over 30), in PBEsol from the ground state's orbitals, and then in each other functional from the last one's. That aims at the state which grows out of the ground state, though where the hole pulls an empty level down, electrons can drift into it. Charges are Bader's, from critic2, and count the hole's own. They're only a rough guide to a shift, since a hole makes its atom's basin swell, and the border between two atoms of one element moves easily. So a species' gain of Bader electrons overstates what the hole draws from the slab, most of all where its atom is bonded to the surface. A bond here is a distance within about 0.4 Å of the sum of two covalent radii.", "scale": "The calculation gives only differences, so each functional is made to match one measured line of each element, which no shift depends on: Cl 2p3/2 at 207.39 eV in HCl gas (as given by Beach, 1985); F 1s at 694.31 eV in HF gas (as given by Beach, 1985); Zn 2p3/2 at 1021.8 eV from the Fermi level in zinc (as given by the X-Ray Data Booklet), with HSE06 made to match r²SCAN on ZnMe2 gas instead; O 1s at 539.9 eV in H2O gas (as given by Ozaki et al., 2016). ", "known_errors": "Our lab check was on OH, water and small molecules on oxides, half of them on TiO₂. r²SCAN missed 14 measured shifts between two lines of one element in one sample by 0.30 eV on average, or 11% of their mean size (HSE06 by 0.31 eV and PBEsol by 0.29 eV), and by 1.1 at most, and had the right sign in 14 of the 14 of 0.2 eV or more. It missed 4 distances between lines of unlike elements by 0.34 eV on average, or 0.16% (HSE06 by 0.26 eV and PBEsol by 0.53 eV), and by 0.5 at most. That met our own marks. It had no case like this one, with such a species on this sort of substrate, so these values' errors may be larger. The scale of Zn is set in a metallic crystal, and carries over to other materials less well. On such scales r²SCAN's binding energies of gases were off from measurements by -0.1 to +0.1 eV for Sn, -1.2 to -0.3 eV for Ti, -1.1 to -0.3 eV for Cr, +0.3 to +0.4 eV for Fe and +0.2 to +0.9 eV for Co (at most 0.3%), and no other element was tested. A distance between such a line and another element's has that error too, and shifts between like compounds should be surer. On the molecules by which we chose the PAW files, r²SCAN's shifts differed on average from those of all-electron PySCF, whose whole core relaxes, by 0.09 eV for Cl (3%; 7 molecules; 0.03 eV in the final-state part alone), 0.03 eV for F (3%; 8 molecules; 0.01 eV in the final-state part alone), 0.14 eV for Zn (6%; 3 molecules; 0.29 eV in the final-state part alone) and 0.03 eV for O (2%; 8 molecules; 0.05 eV in the final-state part alone). In tests on a few insulators and semiconductors, a line moved by 0.03 eV on average and 0.16 at most with the holes twice as far apart, at the same coverage (21 holes, in PBEsol); by 0.03 eV on average and 0.10 at most with a thicker slab (9 holes, in PBEsol); by 0.01 eV on average and 0.08 at most with a finer k-mesh (15 holes, in PBEsol); by 0.03 eV on average and 0.13 at most with a cutoff of 600 eV and exact projectors (9 holes, in r²SCAN). Between our thin slabs of one compound, the distance of the substrate's own lines from each other varies by up to about 0.4 eV (0.7 in SrTiO₃). No shift of a surface species from a free molecule was checked against measurements, and such a one also has the error of the face's vacuum level. The lines are for this coverage, and include the field of the species in the other cells. In three PBEsol tests outside metals, a quarter of the coverage moved a line by 0.14 to 0.37 eV, or 14 to 27% of the species' change to the vacuum level. A line also depends on its structure: bonds 0.02 Å shorter moved one molecule's Hf 4f by 0.22 eV.", "not_calculated": "The lines of 5 further sorts of atom in or beside the species.", "substrate": {"about": "Its own lines are of a hole on one atom near the clean slab's middle, which is only 6 Å under its outermost atoms, moved by their initial-state shifts to the mean of that element's atoms there.", "binding_energy_eV": {"Zn 2p3/2": {"r²SCAN": 1027.9, "HSE06": 1028.14, "PBEsol": 1027.7}, "O 1s": {"r²SCAN": 537.17, "HSE06": 537.24, "PBEsol": 537.19}}, "standard_deviation_of_those_atoms'_levels_in_r²SCAN_eV": {"Zn": 0.08, "O": 0.09}, "electronic_permittivity_in_the_slab's_middle_in_r²SCAN": 4.2, "change_of_the_vacuum_level_from_the_clean_face's_in_r²SCAN_eV": -0.07}, "lines": [{"line": "Cl 2p3/2", "atom": "Cl1", "which_is": "Cl in ClF, bonded to F, and to O of the surface", "atoms_like_it_with_itself": 1, "bond_lengths_ang": {"F": [1.66], "surface O": [1.65]}, "height_over_the_clean_face's_outermost_heavy_atom_ang": -0.3, "binding_energy_eV": {"r²SCAN": null, "HSE06": null, "PBEsol": null}}, {"line": "F 1s", "atom": "F2", "which_is": "F, bonded to 2 Zn of the surface", "atoms_like_it_with_itself": 1, "bond_lengths_ang": {"surface Zn": [1.99, 2.11]}, "height_over_the_clean_face's_outermost_heavy_atom_ang": -0.8, "binding_energy_eV": {"r²SCAN": 691.28, "HSE06": 691.29, "PBEsol": 691.17}, "shifts": [{"from": "free ClF3's F bonded to Cl (the mean of 3 such atoms, at 693.16 eV in r²SCAN, which lie from 692.35 to 694.77)", "eV": {"r²SCAN": -1.88, "HSE06": -1.82, "PBEsol": -2.0}, "initial-state_part_in_r²SCAN_eV": -0.13, "final-state_part_in_r²SCAN_eV": -1.75}], "in_r²SCAN": {"bader_charge_without_and_with_the_hole_e": [-0.67, -0.02], "species'_gain_of_bader_electrons_with_the_hole": 0.28, "correction_for_the_hole's_images_already_included_eV": 2.59}}, {"line": "F 1s", "atom": "F3", "which_is": "F, bonded to Zn of the surface", "atoms_like_it_with_itself": 1, "bond_lengths_ang": {"surface Zn": [1.84]}, "height_over_the_clean_face's_outermost_heavy_atom_ang": 0.9, "binding_energy_eV": {"r²SCAN": 690.14, "HSE06": 690.14, "PBEsol": 690.15}, "shifts": [{"from": "free ClF3's F bonded to Cl (the mean of 3 such atoms, at 693.16 eV in r²SCAN, which lie from 692.35 to 694.77)", "eV": {"r²SCAN": -3.02, "HSE06": -2.97, "PBEsol": -3.02}, "initial-state_part_in_r²SCAN_eV": -1.59, "final-state_part_in_r²SCAN_eV": -1.43}], "in_r²SCAN": {"bader_charge_without_and_with_the_hole_e": [-0.66, 0.02], "species'_gain_of_bader_electrons_with_the_hole": 0.37, "correction_for_the_hole's_images_already_included_eV": 2.8}}, {"line": "F 1s", "atom": "F4", "which_is": "F in ClF, bonded to Cl", "atoms_like_it_with_itself": 1, "bond_lengths_ang": {"Cl": [1.66]}, "height_over_the_clean_face's_outermost_heavy_atom_ang": 0.1, "rerun": "So r²SCAN and HSE06 were run again from r²SCAN's own ground state, which stops sooner, with less of that transfer, and those are the values here. Where a transfer is real, the first value may be the better one. PBEsol's correction for the images takes the new dipole too. At first r²SCAN gave 692.46 eV.", "doubt": "Its energy was slow to settle, probably as electrons drifted into a level that the hole pulls down. So every functional's value may include some or all of that transfer, and a measured line may be split, or lie higher. ", "binding_energy_eV": {"r²SCAN": 692.77, "HSE06": 693.1, "PBEsol": 692.48}, "shifts": [{"from": "free ClF3's F bonded to Cl (the mean of 3 such atoms, at 693.16 eV in r²SCAN, which lie from 692.35 to 694.77)", "eV": {"r²SCAN": -0.39, "HSE06": -0.01, "PBEsol": -0.69}, "initial-state_part_in_r²SCAN_eV": 1.91, "final-state_part_in_r²SCAN_eV": -2.3}], "in_r²SCAN": {"bader_charge_without_and_with_the_hole_e": [-0.41, 0.1], "species'_gain_of_bader_electrons_with_the_hole": 0.46, "correction_for_the_hole's_images_already_included_eV": 2.61}}, {"line": "Zn 2p3/2", "atom": "Zn5", "which_is": "surface Zn bonded to 2 O and 2 F, and to F of the species", "atoms_like_it_with_itself": 1, "bond_lengths_ang": {"O": [1.94, 2.07], "F": [1.95, 1.95], "species F": [2.11]}, "height_over_the_clean_face's_outermost_heavy_atom_ang": -2.7, "binding_energy_eV": {"r²SCAN": 1028.87, "HSE06": 1029.16, "PBEsol": 1028.54}, "shifts": [{"from": "the substrate's own line", "eV": {"r²SCAN": 0.97, "HSE06": 1.02, "PBEsol": 0.84}, "initial-state_part_in_r²SCAN_eV": 0.37, "final-state_part_in_r²SCAN_eV": 0.6}], "in_r²SCAN": {"bader_charge_without_and_with_the_hole_e": [1.42, 2.02], "correction_for_the_hole's_images_already_included_eV": 2.43}}, {"line": "O 1s", "atom": "O6", "which_is": "surface O bonded to 2 Zn, and to Cl of the species", "atoms_like_it_with_itself": 1, "bond_lengths_ang": {"Zn": [2.06, 2.07], "species Cl": [1.65]}, "height_over_the_clean_face's_outermost_heavy_atom_ang": -1.6, "doubt": "Its energy was slow to settle, probably as electrons drifted into a level that the hole pulls down. So every functional's value may include some or all of that transfer, and a measured line may be split, or lie higher. ", "binding_energy_eV": {"r²SCAN": 539.54, "HSE06": 539.88, "PBEsol": 539.36}, "shifts": [{"from": "the substrate's own line", "eV": {"r²SCAN": 2.37, "HSE06": 2.64, "PBEsol": 2.17}, "initial-state_part_in_r²SCAN_eV": 2.14, "final-state_part_in_r²SCAN_eV": 0.23}], "in_r²SCAN": {"bader_charge_without_and_with_the_hole_e": [-0.87, -0.57], "correction_for_the_hole's_images_already_included_eV": 2.57}}, {"line": "F 1s", "atom": "F7", "which_is": "surface F bonded to 3 Zn", "atoms_like_it_with_itself": 1, "bond_lengths_ang": {"Zn": [1.9, 2.09, 2.17]}, "height_over_the_clean_face's_outermost_heavy_atom_ang": -1.2, "binding_energy_eV": {"r²SCAN": 691.37, "HSE06": 691.38, "PBEsol": 691.23}, "in_r²SCAN": {"bader_charge_without_and_with_the_hole_e": [-0.76, -0.04], "correction_for_the_hole's_images_already_included_eV": 2.55}}, {"line": "F 1s", "atom": "F8", "which_is": "surface F bonded to 3 Zn", "atoms_like_it_with_itself": 1, "bond_lengths_ang": {"Zn": [1.97, 2.01, 2.06]}, "height_over_the_clean_face's_outermost_heavy_atom_ang": -1.8, "binding_energy_eV": {"r²SCAN": 691.72, "HSE06": 691.75, "PBEsol": 691.53}, "in_r²SCAN": {"bader_charge_without_and_with_the_hole_e": [-0.77, -0.05], "correction_for_the_hole's_images_already_included_eV": 2.48}}, {"line": "Zn 2p3/2", "atom": "Zn9", "which_is": "surface Zn bonded to 2 F and O, and to F of the species", "atoms_like_it_with_itself": 2, "bond_lengths_ang": {"F": [1.9, 1.91], "O": [1.96], "species F": [1.99]}, "height_over_the_clean_face's_outermost_heavy_atom_ang": -1.2, "binding_energy_eV": {"r²SCAN": 1028.59, "HSE06": 1028.83, "PBEsol": 1028.35}, "shifts": [{"from": "the substrate's own line", "eV": {"r²SCAN": 0.69, "HSE06": 0.7, "PBEsol": 0.65}, "initial-state_part_in_r²SCAN_eV": -0.13, "final-state_part_in_r²SCAN_eV": 0.82}], "in_r²SCAN": {"bader_charge_without_and_with_the_hole_e": [1.42, 2.03], "range_of_the_like_atoms'_initial-state_shifts_from_this_one_eV": [0.0, 0.13], "correction_for_the_hole's_images_already_included_eV": 2.55}}], "agreement_of_the_functionals": {"shifts_whose_sign_they_agree_on": 5, "shifts_whose_sign_they_disagree_on": 0, "other_shifts_within_0.1_eV_of_zero_in_one_or_more": 1, "their_mean_span": "0.27 eV, or 17% of the shifts' mean size"}, "clean_face's_top_atoms'_binding_energies_in_r²SCAN_eV": ["F bonded to 2 Zn, 0.0 Å deep: 690.70", "Zn bonded to 2 O and 2 F, 1.2 Å deep: 1028.17", "O bonded to 3 Zn, 1.8 Å deep: 536.53", "F bonded to 3 Zn, 1.9 Å deep: 691.98", "Zn bonded to 3 F and O, 1.4 Å deep: 1028.73", "Zn bonded to 3 O and F, 2.6 Å deep: 1027.94", "O bonded to 4 Zn, 2.6 Å deep: 536.99", "F bonded to 2 Zn, 0.6 Å deep: 691.15"], "structure": {"about": "In Å, with z along the outward normal. The atoms with lines are numbered, and the rest of the species and the slab's nearest atoms follow.", "cell_ang": [[12.903, 0.0, 0.0], [0.0, 10.392, 0.0], [0.0, 0.0, 24.0]], "atoms": ["Cl1 0.00 0.00 0.00", "F2 -2.08 0.06 -0.50", "F3 -0.37 1.81 1.28", "F4 1.59 -0.03 0.46", "Zn5 -1.51 -0.75 -2.36", "O6 0.18 -1.09 -1.23", "F7 -1.78 2.87 -0.86", "F8 -3.11 4.93 -1.48", "Zn9 -3.24 1.64 -0.83", "Zn 0.14 3.14 0.11", "F -4.73 1.81 0.35", "O -1.44 -1.21 -4.25", "F -1.24 1.15 -2.70", "F -3.17 -1.71 -1.97", "O -4.56 1.33 -2.25", "Zn -1.37 4.40 -2.23", "Zn -4.93 4.74 -2.31", "Zn 1.76 -0.43 -2.38", "Zn -3.33 6.91 -0.96", "O 0.19 4.61 -1.11", "O -4.97 6.66 -2.27", "Zn 0.22 6.67 -0.87", "F -1.19 -3.86 -2.62", "F 2.04 2.82 0.31", "Zn -6.18 1.99 -0.95", "F -1.55 7.08 -0.18", "F 3.38 -1.30 -1.58", "Zn 3.27 2.04 -0.93", "F 1.70 7.14 0.30", "Zn -4.85 -0.58 -2.35", "O 2.09 1.40 -2.28", "Zn -1.46 -3.15 -4.42", "Zn -3.12 -0.54 -5.11"]}, "run_times": ["the ground state of a slab in VASP, in PBEsol and then r²SCAN and then HSE06, with its answer to a field (148 atoms): 5,167 s on 16 vCPUs (AMD EPYC).", "a core hole of a slab in VASP, in PBEsol and then r²SCAN and then HSE06, 9 runs (148 atoms): 3,467 to 6,451 s each on 16 vCPUs (AMD EPYC, Intel Xeon).", "a core hole of a slab in VASP, in r²SCAN and then HSE06, 2 runs (148 atoms): 3,659 to 6,600 s each on 16 vCPUs (AMD EPYC)."]}